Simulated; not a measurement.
{"property": "capture of carriers at a defect's level", "host": "Hf₀.₅Zr₀.₅O₂ in hafnia's polar orthorhombic form, with Hf and Zr in alternate (001) planes", "formula": "HfZrO4", "space_group": "Pc", "defect": "Si on a site of Hf next to a vacancy of Hf", "symbol": "Si_Hf–v_Hf", "level": "(+1/0)", "series": ["Capture at the levels of Si_Hf–v_Hf in Hf₀.₅Zr₀.₅O₂ in hafnia's polar orthorhombic form, with Hf and Zr in alternate (001) planes", "Capture at the (+1/0) level of Si_Hf in Hf₀.₅Zr₀.₅O₂ in hafnia's polar orthorhombic form, with Hf and Zr in alternate (001) planes, alone and with a neighbouring defect", "Capture at the (+1/0) level of v_Hf in Hf₀.₅Zr₀.₅O₂ in hafnia's polar orthorhombic form, with Hf and Zr in alternate (001) planes, alone and with a neighbouring defect"], "method": "Every value is calculated by DFT, and not measured, in our plane-wave PAW DFT code. Each is under its method's name: the screened hybrid HSE06; DD-r²SCAN, which is r²SCAN with a share of 1/ε∞ = 0.205 of unscreened exact exchange; the middle-range hybrid HISS; or plain r²SCAN, whose gap is too narrow. The cell has 144 sites, on r²SCAN's lattice, with one mean-value k-point and smooth cutoffs centred on 510 eV (HSE06 and HISS) and 540 eV (DD-r²SCAN and r²SCAN). Each charge's start came from a search of many sites, shapes and spins in r²SCAN and HSE06, on an earlier build. HSE06 relaxed those starts. To find two states that a downhill path joins, one charge's structure is then given the other charge and relaxed. Each method relaxed both states at those spins, and followed each along the line through the minima, with closed shells kept unpolarised. Lower electronic states were searched for at both minima's structures, and not at the other points. The points take a looser SCF tolerance than the default, which moved a test's energy by under 0.2 meV. Where the carrier leaves its orbital on the defect, the difference of the two curves is extended as a straight line. Levels have Kumagai and Oba's correction (Phys. Rev. B 89, 195205), and count from that method's own band edges. The ions beyond the cell are added, as a second vibration that a point charge displaces, to the relaxation energies, Huang–Rhys factors, light, barriers and cross-sections. Cross-sections follow Alkauskas, Yan and Van de Walle (Phys. Rev. B 90, 075202), on each method's anharmonic curves. All take HSE06's electron–phonon coupling with the bands within 26 meV of the edge, uncorrected for the cell's charge, and a point charge's Sommerfeld factor at HSE06's harmonic mean mass. That analysis is by our own code. There is no spin–orbit coupling, dispersion term, vibrational entropy or narrowing of the gap by vibrations.", "lab_check": {"result": "This kind missed most of the marks that were set before it was compared with measurements. Only its levels passed. The figures are HSE06's, mostly for Si, Ge and GaN, and no gate oxide or silicon nitride was checked.", "levels": "Passed in HSE06 and DD-r²SCAN, and missed in the other two. 55 of 57 were found, and missed by 0.13 eV on average (10% of the gap), and by up to 0.67. DD-r²SCAN's missed by 0.13, HISS's by 0.18 and r²SCAN's by 0.28. Differences within a host missed by 0.14 eV, which is 90% of their mean size, though those over 0.2 eV had the right sign in 93% of pairs. The only three in oxides (Ga₂O₃ and ZnO) were all about 0.4 eV too shallow (34 to 71% of their depth). HSE06's gaps of GaN and AlN are 8% too narrow, and the other hybrids' 5 to 16% too wide. Oxides' gaps may be further off.", "relaxation_energies": "Missed. 20 were too large by 0.17 eV on average (53% of the measured mean), as an offset and not a factor, and the other hybrids' were larger still. In GaN about 0.07 eV of that comes from how the measured ones are defined. Changes within a host were good to 28%, and those over 0.1 eV had the right sign in 96% of pairs. Ten phonon energies were 37% too low, largely as they leave out the ions beyond the cell.", "light": "Missed. All 16 energies were too low, by 0.45 eV on average (17%; DD-r²SCAN's missed by 12% and HISS's by 11%) and by up to 1.3 in ZnO, though changes over 0.2 eV within a host all had the right sign. Ten widths in GaN were within 11% on average, but their order was unreliable.", "cross_sections": "Missed badly. 30 of 44 got a value. The 16 that release under three times their relaxation energy were off by a median factor of 10, and by up to 10⁵. The other 14 were off by a median factor of about 6,000, and by up to 10¹⁰ or more, nearly all too low, as were all 7 at attractive centres.", "barriers": "Missed. The cross-sections' own had a value for only 11, which missed by 0.02 eV on average, or as much as their size. Of the 16 classical barriers on the curves, 8 were under 0.1 eV, and the rest were 0.12 to 2.3 eV. So a high barrier or a small cross-section here doesn't show that the real capture is slow."}, "known_error": "A random sample, of 69 levels of 25 defects, was repeated in HSE06 in a cell about twice as large, at one k-point. In gaps over 2 eV the levels moved by 0.3% of the gap on average, the relaxation energies by 1.5% of their mean and the barriers by 5% of theirs. In narrower gaps those were 1.3%, 7% and 27%, the last mostly in a few cases. Cross-sections typically moved under twofold, but at worst by over 10⁵ (in Ge). By the later, fuller set of those repeats, about one in nine distances between the minima, and one in seven Huang–Rhys factors, moved by 10% or more. Searching 26 crossings in all coordinates changed their barriers by about 20% of their mean, and lowered 5 by over 0.1 eV. In a small cell, VASP's HSE06 repeated 172 sums of the two relaxation energies to 0.3% of their mean in the wider gaps, and to 0.5% in the narrower. In one more it ended in another electronic state, and was 55% higher. A barrier that rests on an extended curve is rough. Searching 61 defects again, with three times the random moves, found a lower state at 7 of their 183 stable charges (4%).", "definitions": "Q is the mass-weighted distance along the straight line from the higher charge's minimum (x = 0) to the lower's (x = 1). A charge's relaxation energy is its energy at the other's structure above its own minimum. Its phonon energy is from the cell's curvature along Q about that minimum, and its Huang–Rhys factor counts the phonons in its relaxation. A barrier on the curves is the least classical energy at which the two states meet, with the carrier at its band's edge. Tunnelling or a crossing off the line can make a real activation energy far lower, and a repulsive centre's field adds to it. Marcus's is (released − λ)²/4λ, for the mean relaxation energy λ, where the two are within twofold. A capture is inverted if it releases more than the final charge's relaxation energy. Light's energies are vertical ones, between the level and that band's edge. They're given where they lie in the gap and both charges keep the carrier on the defect, and don't show that it glows. A width is at half height, for a Gaussian. It takes one vibration along the line for all those in the cell, and so is narrower than they would give wherever soft and stiff ones both take part. A cross-section is for direct capture by many phonons alone, into one final structure, and is the coefficient over √(3kT/m), with the density-of-states mass. It leaves out capture through excited or hydrogen-like states, other vibrations, Auger capture and light, so a real one can be far larger. The carrier is taken to be in its band, though many oxides trap holes by themselves. A host's atom between the sites, with an empty site beside it, has sometimes just swung aside by about 1 Å, with its bonds whole. A small v is a vacancy.", "notes_with_values_in_HSE06_unless_they_name_another_method": ["In this host HSE06 traps a hole with no defect, about 0.35 eV from its band's edge. So a defect binds one only by as much as its level is deeper than that.", "Some of these results are doubtful; see the notes after them."], "band_gap_eV": {"HSE06": 5.62, "DD-r²SCAN": 6.33, "HISS": 6.49, "r²SCAN": 4.47}, "level_above_valence_band_eV": {"HSE06": 0.81, "DD-r²SCAN": 1.23, "HISS": 1.38, "r²SCAN": 0.4}, "distance_between_the_minima_u½Å": {"HSE06": 2.87, "DD-r²SCAN": 2.95, "HISS": 3.02, "r²SCAN": 2.16}, "longest_move_of_an_atom_Å": {"HSE06": 0.16, "DD-r²SCAN": 0.16, "HISS": 0.16, "r²SCAN": 0.17}, "part_of_each_relaxation_energy_from_ions_beyond_the_cell_eV": 0.29, "states": [{"charge": 1, "net_spin_μB": 1, "structure_in_HSE06": "One O lies between the sites, with 2 O at 1.42 to 1.43 Å. One Si lies 0.30 Å from a 7-fold site of Hf, with 4 O at 1.66 to 1.70 Å. A 3-fold site of O is empty, 1.75 Å from the O and 2.23 Å from the Si. A 7-fold site of Hf is empty, 1.03 Å from the O and 3.73 Å from the Si. The two empty sites are 2.04 Å apart. Those two atoms are 3.54 Å apart. Of the host's other atoms, these have drawn apart: Zr–O from 2.13 to 2.77 Å.", "relaxation_is_a_rough_one_from_an_extended_curve_in": "r²SCAN", "relaxation_energy_eV": {"HSE06": 0.84, "DD-r²SCAN": 1.03, "HISS": 1.19, "r²SCAN": 0.89}, "phonon_energy_meV": {"HSE06": 30, "DD-r²SCAN": 31, "HISS": 32, "r²SCAN": 36}, "Huang_Rhys_factor": {"HSE06": 22.0, "DD-r²SCAN": 27.0, "HISS": 32.0, "r²SCAN": 20.0}}, {"charge": 0, "net_spin_μB": 0, "structure_in_HSE06": "One O lies between the sites, with 2 O at 1.42 to 1.43 Å. One Si lies 0.30 Å from a 7-fold site of Hf, with 4 O at 1.66 to 1.70 Å. A 3-fold site of O is empty, 1.75 Å from the O and 2.23 Å from the Si. A 7-fold site of Hf is empty, 1.03 Å from the O and 3.74 Å from the Si. The two empty sites are 2.04 Å apart. Those two atoms are 3.56 Å apart.", "relaxation_energy_eV": {"HSE06": 1.39, "DD-r²SCAN": 1.45, "HISS": 1.56, "r²SCAN": 1.15}, "phonon_energy_meV": {"HSE06": 36, "DD-r²SCAN": 36, "HISS": 37, "r²SCAN": 39}, "Huang_Rhys_factor": {"HSE06": 35.0, "DD-r²SCAN": 36.0, "HISS": 38.0, "r²SCAN": 26.0}}], "electron_capture": {"reaction": "Si_Hf–v_Hf(+1) + e⁻ → Si_Hf–v_Hf(0)", "centre": "attractive", "energy_released_eV": {"HSE06": 4.81, "DD-r²SCAN": 5.1, "HISS": 5.11, "r²SCAN": 4.06}, "barrier_on_the_curves_eV": {"DD-r²SCAN": "over 2.5"}, "Marcus's_barrier_eV": {"HSE06": "over 2.5", "DD-r²SCAN": "over 2.5", "HISS": "over 2.5", "r²SCAN": 2.27}, "emitted_light_eV": {"HSE06": 3.42, "DD-r²SCAN": 3.64, "HISS": 3.55, "r²SCAN": 2.91}, "its_width_at_0_K_eV": {"HSE06": 0.58, "DD-r²SCAN": 0.58, "HISS": 0.6, "r²SCAN": 0.59}, "absorbed_light_that_frees_the_carrier_eV": {"DD-r²SCAN": 6.12, "HISS": 6.3}, "doubts_on_the_cross_section": "In HSE06 the capture releases over three times its relaxation energy, where one vibration gives far too little, and other routes usually take over. The coupling along the line is very weak, as it is where symmetry forbids it, so other vibrations, or a band just past the edge, may carry the capture. An attractive centre often captures much faster through its hydrogen-like states.", "direct_multiphonon_cross_section_at_300_K_cm²": {"HSE06": "under 1e-24", "DD-r²SCAN": "under 1e-24", "HISS": "under 1e-24", "r²SCAN": "under 1e-24"}, "in_HSE06": {"coupling_eV_per_u½Å": 0.0012, "coupling_taken_at": "Si_Hf–v_Hf(+1)", "Sommerfeld_factor_at_300_K": 9.2}}, "hole_capture": {"reaction": "Si_Hf–v_Hf(0) + h⁺ → Si_Hf–v_Hf(+1)", "centre": "neutral", "energy_released_eV": {"HSE06": 0.81, "DD-r²SCAN": 1.23, "HISS": 1.38, "r²SCAN": 0.4}, "barrier_rests_on_an_extended_curve_in": "HSE06, DD-r²SCAN, HISS and r²SCAN", "barrier_on_the_curves_eV": {"HSE06": 0.04, "DD-r²SCAN": 0.0, "HISS": 0.0, "r²SCAN": 0.07}, "Marcus's_barrier_eV": {"HSE06": 0.02, "DD-r²SCAN": 0.0, "HISS": 0.0, "r²SCAN": 0.09}, "emitted_light_eV": {"DD-r²SCAN": 0.21, "HISS": 0.19}, "absorbed_light_that_frees_the_carrier_eV": {"HSE06": 2.2, "DD-r²SCAN": 2.69, "HISS": 2.94, "r²SCAN": 1.56}, "direct_multiphonon_cross_section_at_300_K_cm²": {"HSE06": 2.3e-16, "DD-r²SCAN": 9.8e-16, "HISS": 8.6e-16, "r²SCAN": 4.1e-17}, "its_range_among_the_hybrids_in_decades": 0.6, "in_HSE06": {"coupling_eV_per_u½Å": 0.0059, "coupling_taken_at": "Si_Hf–v_Hf(+1)", "Sommerfeld_factor_at_300_K": 1.0, "coefficient_at_300_K_cm³_per_s": 1.7e-09, "cross_section_cm²": {"150 K": 2.7e-16, "450 K": 2.1e-16}, "its_activation_energy_near_300_K_eV": 0.0}}, "agreement_between_methods": {"the_level_lies": {"in the gap's lower half": "HSE06, DD-r²SCAN, HISS and r²SCAN"}, "the_lower_barrier_on_the_curves_is": {"the hole's": "HSE06, DD-r²SCAN, HISS and r²SCAN"}, "the_electron's_capture_is": {"inverted": "HSE06, DD-r²SCAN, HISS and r²SCAN"}, "the_hole's_capture_is": {"not inverted": "HSE06 and r²SCAN", "inverted": "DD-r²SCAN and HISS"}, "range_of_λ_among_the_hybrids_as_percent_of_its_mean": 21}, "atoms_in_HSE06": {"orbital_that_takes_the_carrier": "By Löwdin's projections at x = 0.5 and one k-point, which can make like atoms differ, it has 63% on O8 (mostly p) and 11% on O14 (mostly p), and 4% on the half of the atoms that is furthest from the defect.", "bonds_and_near_distances_that_change_most_Å_from_+1_to_0": ["Zr2–O8 2.291 → 2.081", "Zr3–O8 2.169 → 2.057", "Zr2–O15 2.097 → 2.197", "O8–O9 3.826 → 3.922", "Zr2–O13 2.986 → 3.080", "Hf1–O8 2.200 → 2.120", "O10–O8 2.812 → 2.890", "O14–Zr4 2.056 → 1.984", "O11–O8 2.641 → 2.712"], "columns": "atom | place at x = 0, in Å from the defect's middle | move to x = 1, in Å | moments at x = 0 and 1, in μB | Bader charges likewise", "nearest_atoms": ["Si1 | -1.96 1.22 0.27 | 0.00 0.00 0.01 | 0.00 0.00 | 3.28 3.28", "O1 | 1.22 -0.35 0.27 | 0.01 -0.01 -0.01 | 0.01 0.00 | -0.07 -0.06", "O2 | 1.43 -0.21 1.66 | 0.01 0.01 -0.01 | 0.00 0.00 | -0.72 -0.72", "O3 | 2.50 -0.27 -0.37 | 0.02 -0.01 0.00 | 0.00 0.00 | -0.74 -0.74", "O4 | -2.65 -0.05 -0.55 | 0.00 0.00 0.01 | 0.00 0.00 | -1.56 -1.57", "O5 | -0.92 1.96 -0.83 | -0.02 0.02 -0.01 | 0.00 0.00 | -1.57 -1.57", "O6 | -1.24 0.46 1.59 | 0.01 0.03 0.01 | 0.01 0.00 | -1.53 -1.54", "O7 | -2.99 2.29 1.09 | -0.01 0.01 0.00 | 0.00 0.00 | -1.55 -1.55", "Zr1 | 0.49 1.42 -2.46 | -0.01 -0.01 -0.01 | 0.00 0.00 | 2.72 2.72", "O8 | -0.62 -2.37 1.39 | -0.07 0.04 0.04 | 0.77 0.00 | -0.82 -1.30", "O9 | 2.05 -2.81 -1.31 | 0.00 -0.01 -0.01 | 0.00 0.00 | -1.33 -1.33", "O10 | 2.16 -2.77 1.47 | 0.00 0.02 -0.02 | 0.01 0.00 | -1.31 -1.31", "O11 | -0.92 -2.37 -1.24 | 0.00 -0.01 -0.04 | 0.02 0.00 | -1.31 -1.32", "O12 | -0.44 2.95 1.52 | 0.00 0.01 0.00 | 0.00 0.00 | -1.33 -1.33", "Zr2 | -2.16 -1.22 2.64 | 0.05 -0.09 -0.07 | 0.01 0.00 | 2.76 2.74", "Zr3 | 0.59 -3.67 2.62 | -0.11 0.09 -0.07 | 0.00 0.00 | 2.75 2.74", "Hf1 | -1.84 -3.63 0.06 | 0.05 0.04 0.06 | 0.00 0.00 | 2.78 2.78", "O13 | -0.17 0.34 4.24 | 0.03 0.01 0.02 | 0.00 0.00 | -1.39 -1.38", "O14 | -1.26 -4.59 1.90 | 0.00 -0.14 -0.05 | 0.10 0.00 | -1.31 -1.36", "O15 | -2.76 -0.23 4.38 | 0.02 -0.02 -0.01 | 0.00 0.00 | -1.37 -1.38", "Zr4 | -2.16 -6.29 2.64 | 0.00 -0.03 0.00 | 0.01 0.00 | 2.75 2.73"]}, "curves_in_HSE06": {"columns": "x | Q in u½Å | the cell's energy in eV above its own minimum, of Si_Hf–v_Hf(+1) | of Si_Hf–v_Hf(0). Brackets mark a point that the curve leaves out, as one charge's electrons are changing their state there or before it, and a dash one that wasn't obtained.", "points": ["-1.73 | -4.97 | 2.594 | 6.917", "-1.26 | -3.62 | 1.394 | 4.951", "-0.82 | -2.35 | 0.595 | 3.345", "-0.39 | -1.13 | 0.140 | 2.058", "0.00 | 0.00 | 0.000 | 1.105", "0.25 | 0.72 | 0.056 | 0.639", "0.50 | 1.44 | 0.221 | 0.293", "0.75 | 2.15 | (0.435) | 0.076", "1.00 | 2.87 | (0.558) | 0.000", "1.34 | 3.86 | (0.770) | 0.154", "1.67 | 4.80 | (1.265) | 0.618", "1.99 | 5.73 | (2.090) | 1.420", "2.32 | 6.66 | (3.310) | 2.624"]}, "host_crystal": {"primitive_cell_Å": ["0.0000 5.0511 0.0000", "-0.0077 0.0000 5.0781", "5.2654 0.0000 -0.0080"], "supercell_matrix": [[-2, 1, -1], [1, -2, -1], [-1, -2, 1]], "nearest_image_Å": 12.5, "means_over_directions_in_r²SCAN": {"optical_permittivity": 4.88, "static_permittivity": 23.6, "mean_longitudinal_optical_phonon_meV": 83}, "masses_of_one_band_and_valley_in_HSE06": {"electron": {"density_of_states": 1.8, "harmonic_mean": 1.8}, "hole": {"density_of_states": 2.5, "harmonic_mean": 1.7}}}, "notes_on_the_results": {"notes_with_values_in_HSE06_unless_they_name_another_method": ["The search for starts, in HSE06 or r²SCAN, met a state well under its own lowest Si_Hf–v_Hf(+1), at this charge or another, in which the host had rearranged further or another defect had formed. That state wasn't taken as a start.", "In HSE06, DD-r²SCAN and HISS the carrier changes its orbital on the defect between the minima. The curves keep to one orbital, so barriers beyond that change are less sure."]}, "run_times": ["HSE06 relaxation and search for lower electronic states in our DFT code, 3 runs (143 atoms): 29 to 39 s each on one H100.", "HSE06 in our DFT code: both charges' relaxations, the points of both curves, and the searches for lower electronic states (143 atoms): 223 s on one H100.", "HSE06 relaxation of the perfect supercell, and band edges in the primitive cell, in our DFT code (144 atoms): 24 s on one H200.", "HSE06 electron–phonon couplings with the band edges in our DFT code (143 atoms): 136 s on one H100.", "DD-r²SCAN in our DFT code: both charges' relaxations, the points of both curves, and the searches for lower electronic states (143 atoms): 289 s on one H100.", "DD-r²SCAN relaxation of the perfect supercell, and band edges in the primitive cell, in our DFT code (144 atoms): 24 s on one H200.", "HISS in our DFT code: both charges' relaxations, the points of both curves, and the searches for lower electronic states (143 atoms): 293 s on one H100.", "HISS relaxation of the perfect supercell, and band edges in the primitive cell, in our DFT code (144 atoms): 34 s on one H200.", "r²SCAN in our DFT code: both charges' relaxations, the points of both curves, and the searches for lower electronic states (143 atoms): 1,017 s on 32 vCPUs (Intel Xeon 6975P-C).", "r²SCAN relaxation of the perfect supercell, and band edges in the primitive cell, in our DFT code (144 atoms): 17 s on 32 vCPUs (AMD EPYC)."]}